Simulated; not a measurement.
{"formula": "CsIn2VCl6", "space_group": "P2_1/c", "property": "Bader charges", "method": {"name": "r²SCAN+U+rVV10 (U = 1 eV on V), with Bader's analysis of the density", "program": "our DFT code", "known_error": "In our tests on over 100 crystals, our DFT code's and VASP's mean charges of an element differed by 0.01 e in the median, and by about 0.3 e at most, in perchlorates, where our DFT code's match a calculation with all the electrons."}, "notes": ["A Bader charge is not an oxidation state: in a salt it's usually smaller, and in an alloy it also counts how the atoms share the space.", "Our own script averages the atoms' charges, and gives any maximum of the density on a bond between two like atoms of a non-metal or metalloid to those atoms.", "The remaining notes are on the crystal's structure and ground state.", "In our tests on five chlorides and bromides, the gap in r²SCAN with a U was up to 1.5 eV too narrow.", "r²SCAN+U+rVV10 can choose the wrong magnetic order, or give one to a crystal that really has none."], "values": {"mean_charges_e": {"Cs": 0.86, "In": 0.8, "V": 1.75, "Cl": -0.7}, "mean_basin_volumes_Å3": {"Cs": 38.9, "In": 31.0, "V": 9.5, "Cl": 29.4}}, "structure": {"cell": {"a": 6.738, "b": 8.917, "c": 11.638, "beta": 124.91}, "sites": [["Cs", "2a", 0, 0, 0], ["In", "4e", 0.2478, 0.0031, 0.7486], ["V", "2d", 0.5, 0, 0.5], ["Cl", "4e", 0.1881, 0.1366, 0.4978], ["Cl", "4e", 0.2003, 0.6649, 0.8284], ["Cl", "4e", 0.4586, 0.1625, 0.3214]], "relaxed_in": "r²SCAN+U+rVV10 (U = 1 eV on V)", "starting_structure": "a calculated one from the Alexandria database"}, "ground_state": {"method": "r²SCAN+U+rVV10", "program": "our DFT code", "energy_above_hull_meV_per_atom": 106, "magnetic_order": "ferromagnetic"}, "run_times": {"this_property": ["Our DFT code, r²SCAN+U+rVV10 single point with Bader charges (20 atoms, 96 k-points, spin-polarised): 2.1 min on 16 vCPUs (Intel Xeon)."]}}